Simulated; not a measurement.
{"material": "3 layers of MoS₂, stacked as AbA CaC AbA, with added electrons or holes", "series": ["3 layers of MoS₂, stacked as AbA CaC AbA: the density of added electrons changes"], "method": "Plane-wave PAW DFT in VASP, for free-standing layers, in r²SCAN+rVV10, rev-vdW-DF2, rev-vdW-DF2 with spin–orbit coupling and LDA at 380 eV and 27×27 k-points. Each method's structures were relaxed with no field or carriers, and their atoms are held, so only the electrons respond. Electrons are added, or for a negative density taken away, with Fermi–Dirac fillings at 300 K and a truncated Coulomb interaction. So their field is the same on both sides, as between two distant, equal gates. A point is null where that field would pull the electrons out into the vacuum. Energies are the electrons' free energies. There is no magnetism, and spin–orbit coupling only where it's named, though it can decide which valleys the carriers fill. VASP's BRMIX warning comes at the first mixing, since the runs start from neutral atoms. With added electrons, the band edge is also sought between the k-points, every 0.02 Å⁻¹ along the lines of symmetry. Each layer's type of structure is assumed, and it may never have been made in that form. The FFT grids are set by hand, so that compared runs share them, and VASP warns wherever one is under its accurate size.", "definitions": "A stacking's letters are its planes' sites from the bottom, with capitals for the anions and a space between layers. The potential's step is the electrostatic potential in the vacuum above less that below, and so is positive where the dipole points up. With carriers, each side's sloping potential is carried on to the plane midway between the outermost atoms. Each list runs over the stated points.", "known_errors": ["Against measurements, r²SCAN+rVV10's mean absolute error, as a share of their mean, is 38% for the steps of MoS₂'s and WSe₂'s bilayers with up to 5×10¹² carriers/cm² (Deb et al., arXiv:2206.12215; 9 values, mostly too high; 82% in changes between like cases, with 8 of 13 the right way; mark missed). The marks are our own, and were set beforehand. In rev-vdW-DF2 with spin–orbit coupling the error is 52%, with 13 of those changes the right way. Those devices had one gate, where this calculation has two, and their authors warn that the probe underestimates the step under a gate.", "With the atoms held, the lattice's own response is missing."], "added_electrons_1e13_per_cm2": [-3, -1, -0.3, 0, 0.3, 1, 3], "stack": {"potential's_step_mV": {"r²SCAN+rVV10": [0.0, 0.0, 0.0, 0.0, 0.0, 0.0, 0.0], "rev-vdW-DF2": [0.0, 0.0, 0.0, 0.0, 0.0, 0.0, 0.0], "rev-vdW-DF2 with spin–orbit coupling": [0.0, 0.0, 0.0, 0.0, 0.0, 0.0, 0.0], "LDA": [0.0, 0.0, 0.0, 0.0, 0.0, 0.0, 0.0]}, "carriers'_share_on_each_layer_from_the_bottom": {"r²SCAN+rVV10": [[0.26, 0.48, 0.26], [0.23, 0.53, 0.23], [0.23, 0.55, 0.23], null, [0.18, 0.64, 0.18], [0.27, 0.45, 0.27], [0.36, 0.28, 0.36]], "rev-vdW-DF2": [[0.25, 0.5, 0.25], [0.23, 0.54, 0.23], [0.22, 0.55, 0.22], null, [0.22, 0.55, 0.22], [0.24, 0.53, 0.24], [0.27, 0.46, 0.27]], "rev-vdW-DF2 with spin–orbit coupling": [[0.25, 0.5, 0.25], [0.23, 0.54, 0.23], [0.22, 0.55, 0.22], null, [0.22, 0.56, 0.22], [0.24, 0.53, 0.24], [0.27, 0.46, 0.27]], "LDA": [[0.24, 0.52, 0.24], [0.23, 0.55, 0.23], [0.22, 0.55, 0.22], null, [0.22, 0.56, 0.22], [0.23, 0.54, 0.23], [0.25, 0.49, 0.25]]}, "Fermi_level_over_the_carriers'_band_edge_meV": {"r²SCAN+rVV10": [-84.0, -17.0, 25.0, null, -46.0, -25.0, 11.0], "rev-vdW-DF2": [-83.0, -16.0, 25.0, null, -72.0, -39.0, -6.0], "rev-vdW-DF2 with spin–orbit coupling": [-83.0, -17.0, 25.0, null, -57.0, -23.0, 13.0], "LDA": [-93.0, -20.0, 22.0, null, -69.0, -36.0, -1.0]}}, "r²SCAN+rVV10_structure_of_the_stack": {"cell_A": [[2.7463, -1.5856, 0.0], [2.7463, 1.5856, 0.0], [0.0, 0.0, 30.0]], "fractional_positions": {"S": "0.0000 0.0000 0.2407; 0.0000 0.0000 0.3446; 0.6667 0.6667 0.4481; 0.6667 0.6667 0.5519; 0.0000 0.0000 0.6554; 0.0000 0.0000 0.7593", "Mo": "0.3333 0.3333 0.2926; 0.0000 0.0000 0.5000; 0.3333 0.3333 0.7074"}}, "run_times": ["r²SCAN+rVV10 relaxation in VASP, 2 runs (3 atoms): 91 to 117 s each on 8 vCPUs (AMD EPYC).", "r²SCAN+rVV10 relaxation in VASP (9 atoms): 232 s on 16 vCPUs (AMD EPYC).", "r²SCAN+rVV10 single point with carriers in VASP, 4 runs (9 atoms): 137 to 191 s each on 32 vCPUs (AMD EPYC, Intel Xeon).", "r²SCAN+rVV10 single point and bands with carriers in VASP, 3 runs (9 atoms): 271 to 640 s each on 32 vCPUs (AMD EPYC, Intel Xeon).", "rev-vdW-DF2 relaxation in VASP, 2 runs (3 to 9 atoms): 71 to 252 s each on 8 vCPUs (AMD EPYC).", "rev-vdW-DF2 single point with carriers in VASP, 4 runs (9 atoms): 89 to 158 s each on 32 vCPUs (AMD EPYC, Intel Xeon).", "rev-vdW-DF2 single point and bands with carriers in VASP, 3 runs (9 atoms): 144 to 179 s each on 32 vCPUs (AMD EPYC, Intel Xeon).", "rev-vdW-DF2 single point with carriers and spin–orbit coupling in VASP, 4 runs (9 atoms): 431 to 798 s each on 32 vCPUs (AMD EPYC, Intel Xeon).", "rev-vdW-DF2 single point and bands with carriers and spin–orbit coupling in VASP, 3 runs (9 atoms): 836 to 1,159 s each on 32 vCPUs (AMD EPYC).", "LDA relaxation in VASP, 2 runs (3 to 9 atoms): 29 to 118 s each on 8 vCPUs (AMD EPYC).", "LDA single point with carriers in VASP, 4 runs (9 atoms): 57 to 127 s each on 32 vCPUs (AMD EPYC, Intel Xeon).", "LDA single point and bands with carriers in VASP, 3 runs (9 atoms): 178 to 404 s each on 32 vCPUs (AMD EPYC, Intel Xeon)."]}